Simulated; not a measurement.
{"formula": "ZnGeAsP", "space_group": "Cc", "property": "lattice thermal conductivity", "of": {"temperature_K": 600}, "method": {"name": "the phonons' Boltzmann equation with three-phonon, four-phonon and isotope scattering, and wave-like tunnelling between branches, on forces from r²SCAN", "program": "The DFT code, phono3py 4.13 and FourPhonon 1.3, with our own scripts for the force constants", "known_error": "In our test of r²SCAN near 300 K on 44 crystals that are bonded in three dimensions, it lay typically 13% above single crystals' measured values and 50% above polycrystals', and one in ten was off by a factor of 2."}, "notes": ["As and P are ordered here on sites with like surroundings, over which a real sample may mix them at random. The conductivity is the ordered model's. Scattering by disorder is left out, so the disordered alloy's may be several times lower, above all where it mixes unlike masses.", "The conductivity is a mean over directions, for the perfect lattice as it is at 0 K, whether or not that survives to this temperature.", "The force constants were fitted to the forces in 178 randomly displaced supercells, with Born charges found by perturbation theory with r²SCAN.", "The strongest bonds set the cubic forces' share, which says little of a loosely held atom.", "The carriers' medians are weighted by the heat that each mode carries, and that of the free path needn't be the product of the other two. These medians follow whichever modes still carry the heat, so more scattering can raise them.", "Branches are counted from the lowest at each wavevector.", "The phonons' mesh has 1,458 wavevectors, and a listed mode's share of the heat is that of all its equivalent wavevectors together. The modes nearest Γ also stand for the longer waves that the mesh misses, so their shares, and those of the lowest frequencies, depend on the mesh.", "Tunnelling between branches is in the conductivity, and is left out of the shares of the heat and of the medians.", "The grains' walls are taken to scatter every phonon.", "Wavevectors q are in the reciprocal axes of the conventional cell. After ≡ comes the shortest equivalent one.", "The remaining notes are on the crystal's structure and ground state.", "The gap in r²SCAN is typically 20 to 30% too narrow, by our tests."], "values": {"conductivity_W_per_m_K": 10, "conductivity_by_axis_W_per_m_K": {"a": 10, "b": 9.4, "c": 10}, "principal_conductivities_W_per_m_K": [9.4, 10, 11], "isotopically_pure_conductivity_W_per_m_K": 10, "conductivity_in_100_nm_grains_W_per_m_K": 5.0, "frequency_below_which_heat_is_carried_in_100_nm_grains_cm-1": {"50%": 66, "90%": 145}, "percent_of_heat_by_the_lowest_three_branches_in_100_nm_grains": 68, "lattice_thermal_diffusivity_mm2_per_s": 5.3, "isochoric_heat_capacity_MJ_per_m3_K": 1.91, "heat_carriers": {"median_free_path_nm": 110, "median_speed_km_per_s": 2.8, "median_lifetime_ps": 35, "percent_of_heat_capacity_that_carries_half_the_heat": 0.74}, "frequency_below_which_heat_is_carried_cm-1": {"50%": 51, "90%": 108}, "percent_of_heat_by_frequency_cm-1": {"0 to 20": 7, "20 to 40": 26, "40 to 60": 29, "60 to 80": 20, "80 to 100": 6, "100 to 120": 4, "120 to 140": 2, "140 to 160": 2, "over 160": 4}, "percent_of_heat_by_branch": {"1": 32, "2": 26, "3": 25, "4": 2, "5": 2, "6": 2, "7 to 24": 11}, "modes_that_carry_the_most_heat": [{"branch": 3, "at": "q = (1/9, 0, 0)", "equivalent_wavevectors": 2, "frequency_cm-1": 34, "speed_km_per_s": 5.7, "lifetime_ps": 110, "percent_of_heat": 2.4}, {"branch": 3, "at": "q = (0, 0, 1/9)", "equivalent_wavevectors": 2, "frequency_cm-1": 34, "speed_km_per_s": 5.0, "lifetime_ps": 140, "percent_of_heat": 2.4}, {"branch": 3, "at": "q = (1/9, 1/9, 0)", "equivalent_wavevectors": 4, "frequency_cm-1": 40, "speed_km_per_s": 5.2, "lifetime_ps": 75, "percent_of_heat": 2.2}, {"branch": 3, "at": "q = (1/9, 1/9, −1/9)", "equivalent_wavevectors": 4, "frequency_cm-1": 41, "speed_km_per_s": 5.3, "lifetime_ps": 72, "percent_of_heat": 2.1}, {"branch": 1, "at": "q = (0, 1/9, 0)", "equivalent_wavevectors": 2, "frequency_cm-1": 11, "speed_km_per_s": 2.5, "lifetime_ps": 570, "percent_of_heat": 1.8}, {"branch": 1, "at": "q = (1/9, 1/9, 0)", "equivalent_wavevectors": 4, "frequency_cm-1": 21, "speed_km_per_s": 3.3, "lifetime_ps": 140, "percent_of_heat": 1.7}, {"branch": 3, "at": "q = (0, 1/9, 1/9)", "equivalent_wavevectors": 4, "frequency_cm-1": 46, "speed_km_per_s": 5.5, "lifetime_ps": 51, "percent_of_heat": 1.6}, {"branch": 1, "at": "q = (1/9, 1/9, −1/9)", "equivalent_wavevectors": 4, "frequency_cm-1": 21, "speed_km_per_s": 3.3, "lifetime_ps": 120, "percent_of_heat": 1.4}], "heat_capacity_weighted_anharmonic_linewidth_percent_of_frequency": 1.7, "cubic_forces_at_classical_thermal_displacements_percent_of_harmonic": 23, "four_phonon_percent_of_heat_carrying_phonons_scattering": 14, "tunnelling_percent_of_conductivity": 1}, "structure": {"cell": {"a": 7.87, "b": 7.863, "c": 6.72, "beta": 125.5}, "sites": [["Zn", "4a", 0, 0.1345, 0], ["Ge", "4a", 0.0136, 0.3798, 0.5001], ["As", "4a", 0.1341, 0.1245, 0.7501], ["P", "4a", 0.1317, 0.3781, 0.2505]], "relaxed_in": "r²SCAN", "starting_structure": "a calculated one from the Open Quantum Materials Database"}, "ground_state": {"method": "r²SCAN", "program": "dft", "energy_above_hull_meV_per_atom": 3, "magnetic_order": "none"}, "notes_on_the_results": {"notes": ["The direction of the lowest principal value lies along b.", "The conductivity would be 17% higher without four-phonon scattering, and 1% lower in the relaxation-time approximation.", "Our own correction for the longest sound waves, which phono3py's mesh samples poorly, gives 12% of the conductivity.", "By the fitted force constants, the lowest optical mode at Γ is 86 cm⁻¹, moving the atoms mostly along b, with 48% of its kinetic energy on Zn, 29% on As and 17% on Ge; and the lowest mode of the waves that double the cell, at the zone-boundary point q = (1, 0, 0) ≡ (0, 1, 0), is 67 cm⁻¹, with 45% of its kinetic energy on Zn, 36% on As and 14% on Ge.", "A separate calculation of its harmonic spectrum, by frozen waves, found no imaginary mode at its own wavevectors."]}, "run_times": {"this_property": ["Drawing of randomly displaced supercells: 1 s on 4 vCPUs (Intel Xeon).", "r²SCAN single point, 78 runs: from 8 s (40 atoms, 9 k-points) to 23 s (40 atoms, 24 k-points) on 16 vCPUs, summing to 16 min.", "r²SCAN single point, 104 runs: from 14 s (24 atoms, 12 k-points) to 36 s (32 atoms, 12 k-points) on 4 vCPUs (AMD EPYC), summing to 43 min.", "r²SCAN DFPT permittivity and Born charges with their ground state (8 atoms, 128 k-points, 432-point k-mesh for the density and further k-points of its own for the field's response): 69 s on 16 vCPUs (AMD EPYC).", "phono3py and FourPhonon, phonon Boltzmann transport with three-phonon scattering and randomly sampled four-phonon processes, after a fit of force constants to given forces (8 atoms, 1,458 three-phonon q-points): 4.4 min on 16 vCPUs (Intel Xeon).", "Together these used 8.6 vCPU-hours."]}}